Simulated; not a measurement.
{"material": "AlN with Li on 4.17% of the cation sites and Si on 8.33% of the cation sites, stress-free", "wanted": "its permittivity, stiffness and piezoelectric constants", "series": ["AlN with 2 Li on cation sites and 4 X on cation sites, in a cell of 48 formula units, stress-free: the element X changes", "AlN with n Li on cation sites and 2n Si on cation sites, in a cell of 48 formula units, stress-free: the number n changes"], "method": "Plane-wave PAW DFT in our DFT code, at 0 K, in a neutral periodic cell of 48 formula units, Al42Si4Li2N48, with a smooth cutoff centred at 570 eV (510 in HSE06). Structures were searched with the learned potential PET-MAD, and relaxed on the forces of r²SCAN+rVV10. The cations are in one fixed quasi-random arrangement. The cell's a and c are relaxed, and it keeps its hexagonal shape. Values in r²SCAN, PBEsol, LDA and HSE06 are each relaxed again in that functional, on its own lattice. Gaps are between the last filled and the first empty level on four k-points that include Γ, after a search for lower electronic states. Optical permittivities and Born charges are by perturbation theory, on k-points that our DFT code refines. The ions' harmonic response, the stiffness and the Berry phases are by finite differences on the k-point (¼, ¼, ¼), and in HSE06 on those four points.", "definitions": "Permittivities are relative and at fixed strain, stiffnesses are at fixed field, and piezoelectric constants are the proper ones. All are those of one domain, with no part from moving walls, hopping defects or a change of phase. Axis 3 is c, from a cation to the anion that it bonds along c, and the tensors are averaged about it. d33f = e33/C33 and e31f = e31 − e33·C13/C33 are a clamped film's, kt² = e33²/(e33² + ε₀·ε33·C33), and the sound speed is the longitudinal one at open circuit. The effective polar frequency is that at which one vibration with all the Born charges' strength would give the ions' part of the permittivity. The shifts are means along axis 3, for a field or a strain along it, and linearity is tested only there. Coordinations are Hoppe's effective ones.", "known_errors": ["Mean errors of r²SCAN+rVV10 against measurements at room temperature, with marks that were set beforehand: undoped wurtzites' stiffness, 5% on 15 values (mark 10%); undoped wurtzites' piezoelectric constants, 17% on 6 values (mark 20%); undoped wurtzites' static permittivity, 8% on 5 values (mark 15%); AlScN's stiffness, 5% on 14 values (mark 10%) and 8% on 6 changes with doping (mark 50%); AlScN's piezoelectric constants e, 10% on 11 values (mark 20%) and 22% on 2 changes with doping (mark 50%); AlScN's piezoelectric constants d, 13% on 7 values (mark 30%); d33 in wurtzite alloys other than AlScN, 57% on 4 values (mark 30%), which misses; their gain in d33, 37% on 6 changes with doping (mark 50%); AlN alloys' coupling, 36% on 7 values (mark 30%) and 65% on 2 changes with doping (mark 50%), which misses; AlN alloys' sound speed, 6% on 5 values (mark 7%) and 20% on 3 changes with doping (mark 50%); AlN alloys' static permittivity, 19% on 8 values (mark 20%); wurtzites' optical permittivity, 12% on 11 values (mark 10%) and 37% on 5 changes with doping (mark 50%), which misses.", "For AlN and its alloys alone, the sizes were off by these amounts: static permittivity −35 to +15% (9 values); constants e −13 to +24% (14 values); constants d −22 to +28% (9 values); coupling −4 to +94% (7 values); stiffness −16 to +14% (19 values); optical permittivity −6 to −3% (3 values).", "Most alloys' measured values are films' or resonators', and laboratories differ by up to about half, so that error may not all be the method's. Strained films, GaN's piezoelectric constants and hosts other than AlN, GaN and ZnO weren't checked against measurements.", "Against denser k-meshes, in three alloys, the semilocal permittivities, stiffnesses and e33 moved by 0.2% at most, and the shears' e by under 2%.", "In 8 polar cells VASP, along our DFT code's patterns of shifts, differed on average by 12.6% in the ions' part of ε33, 1.2% in e33 and 0.3% in C33.", "In 12 nitride alloys, the standard deviation between two or three quasi-random arrangements was 0 to 8% in e33, 1 to 12% in d33f and 0 to 5% in ε33."], "phases": {"wurtzite": {"static_permittivity_33": {"r²SCAN+rVV10": 9.34, "r²SCAN": 9.36, "PBEsol": 10.01, "LDA": 9.75, "HSE06": 9.33}, "static_permittivity_11": {"r²SCAN+rVV10": 7.9, "r²SCAN": 7.92, "PBEsol": 8.42, "LDA": 8.22, "HSE06": 7.87}, "optical_permittivity_33": {"r²SCAN+rVV10": 4.4, "r²SCAN": 4.38, "PBEsol": 4.79, "LDA": 4.69, "HSE06": 4.31}, "optical_permittivity_11": {"r²SCAN+rVV10": 4.21, "r²SCAN": 4.19, "PBEsol": 4.56, "LDA": 4.48, "HSE06": 4.14}, "e33_C_per_m2": {"r²SCAN+rVV10": 1.49, "r²SCAN": 1.44, "PBEsol": 1.57, "LDA": 1.63, "HSE06": 1.51}, "e31_C_per_m2": {"r²SCAN+rVV10": -0.57, "r²SCAN": -0.55, "PBEsol": -0.61, "LDA": -0.64, "HSE06": -0.58}, "e15_C_per_m2": {"r²SCAN+rVV10": -0.3, "r²SCAN": -0.29, "PBEsol": -0.33, "LDA": -0.35, "HSE06": -0.31}, "d33_pm_per_V": {"r²SCAN+rVV10": 5.1, "r²SCAN": 4.9, "PBEsol": 6.1, "LDA": 6.0, "HSE06": 5.3}, "d31_pm_per_V": {"r²SCAN+rVV10": -2.1, "r²SCAN": -2.0, "PBEsol": -2.5, "LDA": -2.5, "HSE06": -2.2}, "d15_pm_per_V": {"r²SCAN+rVV10": -2.5, "r²SCAN": -2.4, "PBEsol": -3.0, "LDA": -3.1, "HSE06": -2.5}, "d33f_pm_per_V": {"r²SCAN+rVV10": 3.96, "r²SCAN": 3.85, "PBEsol": 4.56, "LDA": 4.52, "HSE06": 4.07}, "e31f_C_per_m2": {"r²SCAN+rVV10": -0.99, "r²SCAN": -0.94, "PBEsol": -1.09, "LDA": -1.13, "HSE06": -1.01}, "thickness_coupling_kt2_percent": {"r²SCAN+rVV10": 6.7, "r²SCAN": 6.3, "PBEsol": 7.5, "LDA": 7.9, "HSE06": 6.9}, "C33_GPa": {"r²SCAN+rVV10": 375, "r²SCAN": 374, "PBEsol": 345, "LDA": 361, "HSE06": 371}, "C11_GPa": {"r²SCAN+rVV10": 394, "r²SCAN": 393, "PBEsol": 364, "LDA": 382, "HSE06": 392}, "C12_GPa": {"r²SCAN+rVV10": 133, "r²SCAN": 131, "PBEsol": 129, "LDA": 137, "HSE06": 134}, "C13_GPa": {"r²SCAN+rVV10": 104, "r²SCAN": 102, "PBEsol": 103, "LDA": 109, "HSE06": 106}, "C44_GPa": {"r²SCAN+rVV10": 121, "r²SCAN": 121, "PBEsol": 109, "LDA": 114, "HSE06": 121}, "sound_speed_along_c_km_per_s": {"r²SCAN+rVV10": 11.12, "r²SCAN": 11.1, "PBEsol": 10.75, "LDA": 10.89, "HSE06": 11.08}, "gap_eV": {"r²SCAN+rVV10": 3.89, "r²SCAN": 3.9, "PBEsol": 3.21, "LDA": 3.49, "HSE06": 4.68}, "lattice_constants_A": {"r²SCAN+rVV10": [3.095, 4.954], "r²SCAN": [3.099, 4.961], "PBEsol": [3.104, 4.964], "LDA": [3.08, 4.926], "HSE06": [3.096, 4.949]}, "what_explains_them_in_r²SCAN+rVV10": {"c_over_a": 1.601, "mean_u": 0.3815, "least_and_most_buckling_of_a_column_A": [0.5, 0.65], "volume_per_cation_site_A3": 20.55, "density_g_per_cm3": 3.252, "by_element": {"Al": {"coordination": 3.9, "bond_A": 1.884, "bader_charge_e": 2.5, "born_charge_11_33_e": [2.54, 2.7], "shift_against_N_pm_per_MV_per_cm": 0.22, "shift_against_N_pm_per_percent_of_strain": 0.96}, "Si": {"coordination": 4.0, "bond_A": 1.77, "bader_charge_e": 3.16, "born_charge_11_33_e": [3.08, 3.23], "shift_against_N_pm_per_MV_per_cm": 0.17, "shift_against_N_pm_per_percent_of_strain": 0.48}, "Li": {"coordination": 3.8, "bond_A": 1.997, "bader_charge_e": 0.87, "born_charge_11_33_e": [0.88, 0.94], "shift_against_N_pm_per_MV_per_cm": 0.13, "shift_against_N_pm_per_percent_of_strain": 1.07}, "N": {"coordination": 3.9, "bond_A": 1.874, "bader_charge_e": -2.49, "born_charge_11_33_e": [-2.52, -2.67]}}, "largest_shear_stress_that_the_held_shape_leaves_GPa": 0.4, "effective_polar_frequency_11_33_per_cm": [673, 616], "ions'_part_of_the_permittivity_33": {"linear": 4.94, "between fields of ±1 MV/cm": 4.93}, "with_the_ions_clamped": {"e33_C_per_m2": -0.43, "C33_GPa": 477}, "ions'_part_of_e33_C_per_m2": {"linear": 1.92, "between strains of ±0.5%": 1.92}}}}, "changes": {"from": "AlN, stress-free", "the wurtzite phase's static permittivity along c": {"r²SCAN+rVV10": 0.19, "r²SCAN": 0.19, "PBEsol": 0.22, "LDA": 0.22, "HSE06": 0.18, "methods_agree_on_the_sign": "yes"}, "the wurtzite phase's e33, in C/m²": {"r²SCAN+rVV10": -0.02, "r²SCAN": -0.02, "PBEsol": -0.02, "LDA": -0.01, "HSE06": -0.02, "methods_agree_on_the_sign": "too close to tell"}, "the wurtzite phase's d33 with its plane clamped, in pm/V": {"r²SCAN+rVV10": 0.04, "r²SCAN": 0.04, "PBEsol": 0.08, "LDA": 0.09, "HSE06": 0.05, "methods_agree_on_the_sign": "too close to tell"}, "the wurtzite phase's thickness coupling kt², in %": {"r²SCAN+rVV10": -0.1, "r²SCAN": -0.1, "PBEsol": -0.1, "LDA": 0.0, "HSE06": -0.2, "methods_agree_on_the_sign": "too close to tell"}, "the wurtzite phase's C33, in GPa": {"r²SCAN+rVV10": -9, "r²SCAN": -10, "PBEsol": -9, "LDA": -10, "HSE06": -10, "methods_agree_on_the_sign": "yes"}}, "r²SCAN+rVV10_structure_of_the_wurtzite_phase": {"cell_A": [[9.285, 0.0, 0.0], [0.0, 10.722, 0.0], [0.0, 0.0, 9.908]], "fractional_positions": {"Al": "0.9994 0.9986 0.0011; 0.1669 0.2503 0.0002; 0.0026 0.1666 0.2510; 0.1692 0.4171 0.2488; 0.0006 0.9998 0.5019; 0.1672 0.2489 0.5032; 0.9993 0.1663 0.7518; 0.1671 0.4176 0.7492; 0.9991 0.5010 0.9983; 0.1691 0.7479 0.9994; 0.9945 0.6701 0.2493; 0.1678 0.9149 0.2476; 0.0011 0.5037 0.4983; 0.1680 0.7466 0.5048; 0.0015 0.6693 0.7504; 0.1650 0.9126 0.7494; 0.3336 0.9983 0.0005; 0.4994 0.2497 0.9990; 0.3332 0.1647 0.2485; 0.5010 0.4171 0.2475; 0.5002 0.2498 0.5013; 0.3320 0.1677 0.7506; 0.3321 0.5047 0.9963; 0.4974 0.7489 0.0033; 0.3369 0.6665 0.2438; 0.4992 0.9148 0.2476; 0.5019 0.7464 0.5038; 0.5013 0.9137 0.7497; 0.6665 0.9993 0.0007; 0.8341 0.2523 0.0006; 0.6657 0.1678 0.2495; 0.6661 0.0003 0.5012; 0.8340 0.2494 0.4995; 0.6698 0.1674 0.7525; 0.8332 0.4169 0.7504; 0.6686 0.5022 0.0002; 0.8319 0.7498 0.0030; 0.8329 0.9138 0.2494; 0.6642 0.5044 0.4957; 0.8304 0.7483 0.5005; 0.6609 0.6699 0.7480; 0.8326 0.9152 0.7496", "Si": "0.3341 0.9985 0.5017; 0.4997 0.4161 0.7479; 0.3363 0.4986 0.5025; 0.8309 0.4163 0.2487", "Li": "0.3340 0.6710 0.7518; 0.6678 0.6689 0.2500", "N": "0.0010 0.0024 0.1933; 0.1680 0.2510 0.1930; 0.0019 0.1683 0.4416; 0.1775 0.4196 0.4440; 0.9996 0.0021 0.6914; 0.1659 0.2497 0.6918; 0.9994 0.1676 0.9432; 0.1664 0.4165 0.9399; 0.9912 0.4931 0.1951; 0.1652 0.7479 0.1947; 0.0008 0.6672 0.4396; 0.1782 0.9209 0.4433; 0.9990 0.4990 0.6876; 0.1570 0.7543 0.6871; 0.9998 0.6654 0.9416; 0.1667 0.9177 0.9407; 0.3321 0.0018 0.1903; 0.4978 0.2497 0.1908; 0.3341 0.1578 0.4455; 0.4907 0.4180 0.4408; 0.3335 0.0029 0.6805; 0.5018 0.2568 0.6941; 0.3332 0.1664 0.9396; 0.4988 0.4164 0.9274; 0.3347 0.4966 0.1881; 0.4923 0.7557 0.1911; 0.3333 0.6531 0.4440; 0.4894 0.9223 0.4435; 0.3432 0.4811 0.6787; 0.5060 0.7565 0.6875; 0.3331 0.6665 0.9513; 0.4999 0.9193 0.9397; 0.6670 0.0030 0.1927; 0.8363 0.2572 0.1955; 0.6654 0.1692 0.4410; 0.8335 0.4163 0.4304; 0.6662 0.0042 0.6908; 0.8339 0.2516 0.6894; 0.6678 0.1688 0.9432; 0.8339 0.4169 0.9388; 0.6750 0.4805 0.1884; 0.8418 0.7557 0.1870; 0.6664 0.6660 0.4517; 0.8335 0.9180 0.4424; 0.6571 0.4916 0.6912; 0.8327 0.7485 0.6927; 0.6659 0.6656 0.9400; 0.8326 0.9182 0.9399"}}, "run_times": ["one phase's search with PET-MAD, and its r²SCAN+rVV10 relaxations in our DFT code, 2 runs (96 atoms): 147 to 149 s each on 8 vCPUs (Intel Xeon).", "r²SCAN+rVV10 relaxations and responses to fields and strains, for 1 phase, in our DFT code (96 atoms): 694 s on 16 vCPUs (Intel Xeon).", "the phases relaxed again in r²SCAN, in our DFT code, with steps from PET-MAD (96 atoms): 83 s on 8 vCPUs (Intel Xeon).", "r²SCAN relaxations and responses to fields and strains, for 1 phase, in our DFT code (96 atoms): 497 s on 16 vCPUs (AMD EPYC).", "the phases relaxed again in PBEsol, in our DFT code, with steps from PET-MAD (96 atoms): 45 s on 8 vCPUs (Intel Xeon).", "PBEsol relaxations and responses to fields and strains, for 1 phase, in our DFT code (96 atoms): 557 s on 16 vCPUs (Intel Xeon).", "the phases relaxed again in LDA, in our DFT code, with steps from PET-MAD (96 atoms): 31 s on 8 vCPUs (Intel Xeon).", "LDA relaxations and responses to fields and strains, for 1 phase, in our DFT code (96 atoms): 308 s on 16 vCPUs (Intel Xeon).", "HSE06 relaxations and responses to fields and strains, for 1 phase, in our DFT code (96 atoms): 101 s on one H100."]}